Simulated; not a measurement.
{"material": "Pd on BP(001)", "family": "semiconductors under one contact", "design": {"semiconductor": "BP", "face": "(001)", "contact": "Pd"}, "name": "Pd on BP(001)", "semiconductor": "BP", "semiconductor_face": "(001)", "contact": "Pd", "contact_structure": "fcc", "contact_space_group": "Fm-3m", "spin": "none, so any magnetic order is left out", "terminating_element": null, "segregated_element": null, "method": "Periodic cells of alternating semiconductor and contact, each with two interfaces and its own orientation of the contact, which takes the strain. The learned potential PET-MAD chose each cell's endings and arrangement. Our DFT code then relaxed all but the semiconductor's middle in r²SCAN (PAW, 480 eV). A barrier joins r²SCAN's Fermi level to the bulk's HSE06 band edges through the electrostatic potential in that middle, with spin–orbit coupling in the valence edge. It and the interface energy are means of the cell's two interfaces. The interface energy is against the bulk semiconductor and the strained contact, whose strain energy is the learned potential's, at the chemical potentials given, and against the pure element for any added atoms. A relaxation has settled once its forces are under 0.12 eV/Å and the next step promises under 0.03 eV, or once they are under 0.35 eV/Å and two steps have gained under 0.03 eV.", "check_against_measurements": {"summary": "The calculated electron barriers were compared with 84 published values, for cleanly laid metals and a few silicides on 16 semiconductors, and their difference between two semiconductors under one contact was 0.42 eV off (root mean square), or 0.38 eV without two partly finished cases. Diamond, SiC, GaN and ZnO were then set aside, as their barriers had been 0.6 to 1.2 eV off in separate checks of changing the contact, and on the other eleven it was 0.30 eV off, against 0.58 eV for predicting none, with barriers that were 0.16 eV too low on average, and nearly 0.4 eV on ZnS, ZnTe and CdTe. The difference between two contacts on one III–V crystal was worse than predicting none, and so was that between two nitrides or other such compounds on Si or Ge. On Ge, counting a later comparison, six of the seven contacts that were calculated under 0.35 eV measure 0.49 to 0.60. The ordered alloys, InAs, GaSb, AlSb, AlP, BP, BAs, BeTe, CdSe, the polar faces of CdS, compound contacts on any of these but Si and Ge, hole barriers, interface energies and the effect of changing the face are unchecked.", "properties": {"electron barrier": {"bar": "missed, with an error in a change of 0.42 eV, against a bar of 0.40 and 1.50 for predicting no change, once two partly finished cases are counted", "least_change_taken_as_resolved": "0.45 eV"}}, "failed": {"a barrier's change between two contacts on one III–V crystal": "an error in a change of 0.22 eV, against a bar of 0.40 and 0.17 for predicting no change", "a barrier's change between two nitrides or other such compounds on Si or Ge": "an error in a change of 0.36 eV, against a bar of 0.40 and 0.26 for predicting no change"}}, "notes": ["every interface is clean and at 0 K; the search lets the outer 3 to 4 Å of each crystal mix, which for a reactive metal can take up most or all of the contact, as that may be only 11 Å thick", "the search is short and can miss the lowest arrangement, and the barriers have no image lowering or band bending", "the k-mesh is shifted to leave out the zone's centre, so states at a band's very edge aren't sampled; a negative barrier means that the Fermi level lies in the band, and its size is rough", "VASP supplied the band edges' small steps from the k-mesh to the true extrema, and the spin–orbit shift"], "caution": "Some of these results are doubtful; see the notes after them.", "electron_barrier_eV": 1.5, "hole_barrier_eV": 0.44, "hse06_band_gap_eV": 1.95, "interface_energy_J_per_m2": -0.35, "values_are": "means over the cells", "cells_without_a_result": 0, "barrier_standard_error_eV": 0.14, "barrier_standard_error_is": "from the 0.14 eV by which such a contact's cells usually scatter", "chemical_potentials_against_the_elements_eV": {"B": -0.48, "P": -0.48, "Pd": 0.0}, "cells": [{"contact_face": "(100)", "contact_strains_percent": [3.7, 3.7], "area_angstrom2": 41.1, "formula": "B37P43Pd33", "electron_barrier_eV": 1.5, "hole_barrier_eV": 0.44, "interface_energy_J_per_m2": -0.35, "k_mesh": [4, 4, 1], "largest_force_eV_per_angstrom": 0.074, "relaxation_settled": true, "thickest_mixed_layer_angstrom": 2.3, "contact_atoms": 33, "contact_atoms_over_3.6_angstrom_from_the_semiconductors": 9, "structure_from_the_learned_potential": {"lattice_angstrom": [[6.409, 0.0, 0.0], [0.0, 6.409, 0.0], [-0.897, 1.051, 36.207]], "species": ["Pd", "Pd", "Pd", "Pd", "Pd", "B", "P", "Pd", "Pd", "Pd", "Pd", "P", "P", "P", "P", "B", "B", "B", "B", "P", "P", "P", "P", "B", "B", "B", "B", "P", "P", "P", "P", "B", "B", "B", "B", "P", "P", "P", "P", "B", "B", "B", "B", "P", "P", "P", "P", "B", "B", "B", "B", "P", "P", "P", "P", "B", "B", "B", "B", "P", "P", "P", "P", "B", "B", "B", "B", "P", "P", "P", "P", "B", "B", "B", "B", "P", "P", "P", "P", "B", "B", "B", "B", "P", "P", "P", "P", "Pd", "Pd", "Pd", "Pd", "P", "P", "Pd", "Pd", "Pd", "Pd", "Pd", "Pd", "Pd", "Pd", "Pd", "Pd", "Pd", "Pd", "Pd", "Pd", "Pd", "Pd", "Pd", "Pd", "Pd", "Pd"], "cartesian_positions_angstrom": [[3.755, 4.458, -14.358], [5.058, 1.74, -14.312], [2.555, 0.512, -14.216], [1.226, 3.142, -14.143], [6.36, 5.608, -14.072], [0.611, 1.114, -14.118], [3.343, 2.634, -13.071], [4.315, 6.16, -12.263], [5.28, 3.601, -12.19], [1.542, 1.608, -11.883], [1.651, 4.816, -11.861], [1.599, 0.012, -10.237], [1.588, 3.203, -10.228], [4.803, 0.45, -10.177], [4.837, 2.753, -10.132], [3.203, 3.162, -9.102], [6.41, 0.041, -9.096], [3.199, 0.057, -9.087], [0.013, 3.157, -9.057], [3.232, 4.812, -8.008], [6.383, 4.811, -7.992], [3.17, 1.608, -7.897], [0.041, 1.593, -7.888], [1.606, 4.809, -6.858], [4.805, 4.808, -6.825], [4.808, 1.603, -6.797], [1.607, 1.6, -6.747], [1.608, -0.017, -5.669], [1.602, 3.222, -5.671], [4.807, -0.006, -5.673], [4.807, 3.212, -5.675], [3.205, 3.212, -4.535], [3.207, -0.007, -4.532], [6.409, 3.212, -4.534], [6.411, -0.007, -4.535], [3.205, 4.807, -3.399], [3.205, 1.602, -3.399], [6.409, 4.807, -3.399], [6.409, 1.602, -3.399], [4.807, 1.602, -2.266], [4.807, 4.807, -2.266], [1.602, 1.602, -2.266], [1.602, 4.807, -2.266], [4.807, 3.205, -1.133], [4.807, 0.0, -1.133], [1.602, 3.205, -1.133], [1.602, 0.0, -1.133], [0.0, 0.0, 0.0], [0.0, 3.205, 0.0], [3.205, 0.0, 0.0], [3.205, 3.205, 0.0], [0.0, 1.602, 1.133], [0.0, 4.807, 1.133], [3.205, 1.602, 1.133], [3.205, 4.807, 1.133], [1.602, 4.807, 2.266], [1.602, 1.602, 2.266], [4.807, 4.807, 2.266], [4.807, 1.602, 2.266], [1.602, 0.0, 3.399], [1.602, 3.205, 3.399], [4.807, 0.0, 3.399], [4.807, 3.205, 3.399], [3.195, 3.205, 4.535], [3.194, 0.002, 4.534], [0.01, 3.203, 4.533], [0.01, -0.001, 4.535], [3.184, 4.809, 5.671], [3.191, 1.602, 5.673], [0.018, 4.804, 5.67], [0.011, 1.602, 5.672], [4.806, 4.806, 6.742], [4.806, 1.602, 6.776], [1.601, 1.601, 6.84], [1.6, 4.807, 6.867], [4.811, 6.383, 7.869], [4.8, 3.229, 7.872], [1.6, 3.182, 8.02], [1.601, 0.02, 8.022], [3.278, 6.41, 9.071], [6.333, 3.202, 9.075], [3.269, 3.2, 9.096], [6.339, 0.004, 9.096], [3.674, 1.591, 10.167], [5.936, 1.61, 10.17], [3.309, 4.81, 10.213], [6.302, 4.802, 10.217], [1.605, 4.818, 11.782], [4.802, 4.804, 11.958], [3.032, 1.168, 12.347], [0.177, 2.014, 12.353], [2.415, 3.22, 13.273], [0.784, 6.379, 13.313], [0.33, 4.205, 14.213], [2.867, 5.396, 14.218], [5.253, 0.304, 14.314], [4.345, 2.901, 14.309], [1.608, 1.605, 14.68], [0.918, 6.024, 16.302], [4.801, 4.805, 16.269], [2.284, 3.588, 16.313], [6.035, 2.276, 16.337], [3.578, 0.928, 16.348], [5.46, 0.291, 18.158], [2.874, 5.452, 18.185], [0.316, 4.156, 18.173], [4.166, 2.915, 18.178], [1.603, 1.6, 18.119], [3.526, 0.944, 19.98], [0.927, 6.085, 20.029], [4.838, 4.829, 20.058], [2.244, 3.519, 20.006], [6.102, 2.214, 20.014]]}, "structure_relaxed_in_r2scan": {"lattice_angstrom": [[6.409, 0.0, 0.0], [0.0, 6.409, 0.0], [-0.929, 1.037, 36.231]], "species": ["Pd", "Pd", "Pd", "Pd", "Pd", "B", "P", "Pd", "Pd", "Pd", "Pd", "P", "P", "P", "P", "B", "B", "B", "B", "P", "P", "P", "P", "B", "B", "B", "B", "P", "P", "P", "P", "B", "B", "B", "B", "P", "P", "P", "P", "B", "B", "B", "B", "P", "P", "P", "P", "B", "B", "B", "B", "P", "P", "P", "P", "B", "B", "B", "B", "P", "P", "P", "P", "B", "B", "B", "B", "P", "P", "P", "P", "B", "B", "B", "B", "P", "P", "P", "P", "B", "B", "B", "B", "P", "P", "P", "P", "Pd", "Pd", "Pd", "Pd", "P", "P", "Pd", "Pd", "Pd", "Pd", "Pd", "Pd", "Pd", "Pd", "Pd", "Pd", "Pd", "Pd", "Pd", "Pd", "Pd", "Pd", "Pd", "Pd", "Pd", "Pd"], "cartesian_positions_angstrom": [[3.776, 4.447, -14.384], [5.082, 1.776, -14.356], [2.576, 0.524, -14.25], [1.252, 3.152, -14.166], [6.379, 5.612, -14.113], [0.621, 1.117, -14.119], [3.342, 2.612, -13.111], [4.355, 6.208, -12.306], [5.213, 3.637, -12.206], [1.542, 1.602, -11.9], [1.582, 4.794, -11.864], [1.593, -0.005, -10.228], [1.587, 3.196, -10.216], [4.8, 0.441, -10.183], [4.836, 2.771, -10.132], [3.203, 3.162, -9.103], [6.408, 0.04, -9.098], [3.195, 0.052, -9.093], [0.016, 3.152, -9.053], [3.23, 4.812, -8.003], [6.382, 4.808, -7.988], [3.17, 1.604, -7.899], [0.038, 1.588, -7.885], [1.605, 4.81, -6.857], [4.804, 4.807, -6.826], [4.806, 1.6, -6.797], [1.606, 1.599, -6.749], [1.608, -0.018, -5.667], [1.601, 3.222, -5.671], [4.805, -0.007, -5.674], [4.806, 3.21, -5.676], [3.204, 3.212, -4.537], [3.207, -0.008, -4.533], [6.407, 3.212, -4.536], [6.41, -0.008, -4.536], [3.205, 4.807, -3.399], [3.205, 1.602, -3.399], [6.409, 4.807, -3.399], [6.409, 1.602, -3.399], [4.807, 1.602, -2.266], [4.807, 4.807, -2.266], [1.602, 1.602, -2.266], [1.602, 4.807, -2.266], [4.807, 3.205, -1.133], [4.807, 0.0, -1.133], [1.602, 3.205, -1.133], [1.602, 0.0, -1.133], [0.0, 0.0, 0.0], [0.0, 3.205, 0.0], [3.205, 0.0, 0.0], [3.205, 3.205, 0.0], [0.0, 1.602, 1.133], [0.0, 4.807, 1.133], [3.205, 1.602, 1.133], [3.205, 4.807, 1.133], [1.602, 4.807, 2.266], [1.602, 1.602, 2.266], [4.807, 4.807, 2.266], [4.807, 1.602, 2.266], [1.602, 0.0, 3.399], [1.602, 3.205, 3.399], [4.807, 0.0, 3.399], [4.807, 3.205, 3.399], [3.194, 3.206, 4.536], [3.194, 0.002, 4.535], [0.01, 3.203, 4.535], [0.01, -0.002, 4.537], [3.185, 4.81, 5.672], [3.193, 1.604, 5.673], [0.018, 4.804, 5.673], [0.01, 1.602, 5.674], [4.806, 4.807, 6.751], [4.805, 1.603, 6.777], [1.601, 1.603, 6.839], [1.602, 4.807, 6.865], [4.811, 6.388, 7.875], [4.8, 3.228, 7.877], [1.6, 3.185, 8.012], [1.601, 0.021, 8.012], [3.27, 6.404, 9.074], [6.34, 3.214, 9.075], [3.265, 3.194, 9.097], [6.345, 0.014, 9.094], [3.664, 1.581, 10.174], [5.953, 1.626, 10.175], [3.315, 4.802, 10.2], [6.29, 4.819, 10.198], [1.594, 4.797, 11.764], [4.8, 4.814, 11.952], [3.105, 1.173, 12.385], [0.147, 2.008, 12.385], [2.405, 3.208, 13.27], [0.802, 6.376, 13.301], [0.32, 4.207, 14.231], [2.884, 5.383, 14.229], [5.294, 0.308, 14.362], [4.309, 2.895, 14.372], [1.616, 1.596, 14.691], [0.933, 6.031, 16.325], [4.808, 4.802, 16.29], [2.266, 3.584, 16.337], [6.042, 2.27, 16.354], [3.575, 0.907, 16.362], [5.459, 0.3, 18.169], [2.878, 5.448, 18.202], [0.312, 4.147, 18.181], [4.168, 2.903, 18.184], [1.606, 1.599, 18.146], [3.518, 0.933, 20.0], [0.926, 6.086, 20.037], [4.85, 4.836, 20.052], [2.234, 3.518, 20.002], [6.098, 2.212, 20.042]]}}], "notes_on_the_results": {"notes": ["in cell 1 the two interfaces together are rich in the semiconductor's anions, as the search could choose among a face's endings and add atoms; a real contact with fewer to draw on could have another barrier", "the chemical potentials given are in the middle of the range that the two crystals allow; the search could add or remove atoms at those, as if from a reservoir, and the interface energy includes what that gained; had the two crystals been their only source, with pure elements left over, the same cells would give about 0.2 J/m², or less if those elements reacted in turn", "in its cell the two crystals have mixed, so the interface isn't abrupt: the barrier there is that of the mixed layer found, and not of the contact's own crystal and face, and the interface energy includes the heat of that reaction, as far as this thin cell and short search let it go"]}, "run_times": ["structure search with the learned potential PET-MAD, 3 runs (113 to 170 atoms): 650 to 1,078 s each on 16 vCPUs (AMD EPYC).", "r²SCAN relaxation in our DFT code (113 atoms): 56 s on 16 vCPUs (AMD EPYC).", "r²SCAN single point in our DFT code (113 atoms): 196 s on 16 vCPUs (AMD EPYC)."]}